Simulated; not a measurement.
{"formula": "Pb2ZnNpO8", "space_group": "Cmmm", "property": "magnetic ground state among collinear orders", "method": {"name": "r²SCAN", "program": "dft", "known_error": "On compounds of Ce, Yb and the actinides in our tests, it told rightly whether a magnet has a net moment or is an antiferromagnet in 29 of 41, and gave moments to 30 of 43 that have no magnetic order."}, "notes": ["The moments are spins alone, and a site's is that within a sphere whose radius is about 0.4 of its atom's shortest bond.", "A label such as O3 counts that element's sites, in the structure's order.", "The values with spin–orbit coupling rest on a further run, with no atom moved and the spins started along c. All the others leave it out. A small change in an actinide's spin doesn't show that the coupling matters little.", "A partly filled 5f shell has several states in r²SCAN, and a calculation can end in one that is up to 0.1 eV per atom above the lowest, with another gap and another ranking of the magnetic orders.", "The moments on neptunium are the spins alone, without the orbital moment, which opposes the spin and is usually as large or larger. The real moments on neptunium, and their order, may be quite different, or they may vanish.", "r²SCAN puts the filled 5f levels of neptunium too high and the empty ones too low, so the real gap may be much wider than r²SCAN's, as it was by 1.5 to 2 eV in our tests of three dioxides.", "With spin–orbit coupling a gap in r²SCAN is usually too narrow, so it needn't be nearer the real one than the gap without."], "caution": "Some of these results are doubtful; see the notes after them.", "values": {"magnetic_order": "antiferromagnetic", "kind_of_order_is_decided_in_this_method": true, "net_moment_μB_per_formula_unit": 0.0, "site_moments_μB": {"Np": [1.01, -1.01], "O3": [0.05, -0.05]}, "with_spin_orbit": {"sizes_of_spin_moments_μB": {"Np": 0.94}}, "without_it_on_the_same_k_points": {"sizes_of_spin_moments_μB": {"Np": 1.01}}, "list_of_orders": [{"order": "the ground state's order (spins opposed in half of the Np–Np pairs at 4.99 Å and none at 6.51 Å)", "energy_meV_per_magnetic_atom": -0.7}, {"order": "spins opposed in half of the Np–Np pairs at 4.99 Å and all at 6.51 Å", "energy_meV_per_magnetic_atom": -0.6}, {"order": "spins opposed in none of the Np–Np pairs at 4.99 Å and all at 6.51 Å", "energy_meV_per_magnetic_atom": -0.1}, {"order": "parallel spins", "energy_meV_per_magnetic_atom": 0}, {"order": "spins opposed in all of the Np–Np pairs at 4.99 Å and all at 6.51 Å", "energy_meV_per_magnetic_atom": 0.1}]}, "structure": {"cell": {"a": 7.033, "b": 7.094, "c": 6.509}, "sites": [["Pb", "4k", 0, 0, 0.2416], ["Zn", "2b", 0.5, 0, 0], ["Np", "2c", 0.5, 0, 0.5], ["O", "4g", 0.2052, 0, 0], ["O", "4h", 0.1936, 0, 0.5], ["O", "8n", 0, 0.3136, 0.2651]], "relaxed_in": "r²SCAN", "starting_structure": "a calculated one from the Alexandria database"}, "ground_state": {"method": "r²SCAN", "program": "dft", "energy_above_hull_meV_per_atom": 61}, "notes_on_the_results": {"notes": ["By their coarse meshes of k-points, the list's energies can be several meV off.", "Spins are opposed in half of the Np–Np pairs at 4.99 Å and in none at 6.51 Å. The spins form alternating (110) layers, 5.0 Å apart.", "This is the lowest state found from seven collinear starts. The list's distances and energies, per Np, are from rougher runs with fewer k-points, on the structure relaxed from parallel spins. With the full k-points, and relaxed only where that promised a gain, this state lies 0.6 meV per Np below parallel spins. Relaxing this order promised next to no gain, so its structure is the one to which the parallel start relaxed. The list leaves out further states, from +0.4 up."]}}